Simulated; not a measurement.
{"formula": "ScHf2AgN", "space_group": "P4/mmm", "property": "optical response and colour of a metal", "method": {"name": "r²SCAN", "program": "dft", "known_error": "In our tests on 21 metals, its reflectance near 633 nm missed the measured one by 4 percentage points in the median, but by 19 to 28 in copper, TiN and AuAl₂, and in an earlier test by 38 in VN."}, "notes": ["The spectrum is that of independent particles, without local fields or spin–orbit coupling. The free electrons' damping isn't calculated, but taken as 0.1 eV. The transitions between bands are smeared by 0.1 eV, and their lifetimes, which would smooth peaks and dips, are left out.", "A reflectance is a flat surface's at normal incidence, and the colour is that of its mirror reflection in daylight. They and ε are means over polarisations. The film is free-standing and has that mean ε, and the sunlight is AM1.5G. The sphere is far smaller than the wavelength, and a value for a range is a mean over photon energy. The dip is the lowest clear local minimum from 390 to 750 nm, and its place is only rough.", "r²SCAN puts the filled d bands of Ag too high, so any transitions from them begin too low, in a true metal by some tenths of an eV.", "The lowest plasmon is taken as the first energy at which ε₁ rises through zero with an ε₂ under 2, or under 5 if that zero is sharp. The strongest peak of energy loss can lie far higher. Over 8 eV ε₁ often grazes zero, so the plasmon can be many eV wide, and another zero could have counted. Its energy hasn't been tested against measurement."], "values": {"unscreened_plasma_energy_of_free_electrons_eV": 3.28, "least_unscreened_plasma_energy_over_polarisations_eV": 2.64, "polarisation_of_plasmon_and_onset": "across c", "lowest_plasmon_eV": 9.35, "interband_onset_eV": null, "reflectance_percent": {"450 nm": 50, "550 nm": 46, "633 nm": 48, "650 nm": 48}, "permittivity_at_633_nm": {"ε1": 6.5, "ε2": 18}, "dip_in_reflectance": {"wavelength_nm": 550, "reflectance_percent": 46}, "interband_ε2": {"0.5 eV": 4.3, "0.75 eV": 11, "1 eV": 17, "1.25 eV": 21, "1.5 eV": 19, "2 eV": 18, "3 eV": 17, "5 eV": 5.4}, "colour_CIELAB": {"L*": 74, "a*": 1, "b*": -3, "C*": 4}, "sunlight_absorbed_by_an_opaque_piece_percent": 52, "daylight_through_a_10_nm_film_percent": 26, "width_of_hyperbolic_range_eV": 0.01, "absorption_of_a_small_sphere_in_water_um2_per_um3": {"400 to 700 nm": 13, "700 to 1350 nm": 4.9}, "mean_interband_ε2_from_800_to_2500_nm": 15}, "structure": {"cell": {"a": 4.402, "c": 4.397}, "sites": [["Sc", "1a", 0, 0, 0], ["Hf", "2e", 0, 0.5, 0.5], ["Ag", "1c", 0.5, 0.5, 0], ["N", "1b", 0, 0, 0.5]], "relaxed_in": "r²SCAN", "starting_structure": "a calculated one from the Alexandria database"}, "ground_state": {"method": "r²SCAN", "program": "dft", "energy_above_hull_meV_per_atom": 98, "magnetic_order": "none"}, "notes_on_the_results": {"notes": ["The free electrons' plasma energy is 3.28 eV (3.6 across c and 2.6 along c). The plasmon is given for light polarised across c, where the crystal conducts best. That polarisation's ε₁ first rises through zero at 0.67 eV, but with an ε₂ of 11 that is too damped to count as a plasmon. The lowest zero that is sharp, or has little loss, is the plasmon at 9.35 eV. By axis, the lowest plasmons are: none under 8 eV (a zero at 0.67 eV is too damped) across c and 6.97 eV (a zero at 0.48 eV is too damped) along c.", "Up to 8 eV, the mean ε₂ of the transitions between bands has local peaks of 21 at 1.3 eV, 18 at 2.5 eV, 8.8 at 4.3 eV and 8.1 at 5.6 eV. For light polarised across c, the ε₂ of the transitions between bands is already over 1 at 0.3 eV, the lowest energy that is looked at, so no onset is given. A clear window, in which it stays under 1 just above the plasmon, is looked for only where the plasmon lies under 5 eV.", "At 633 nm, depending on the polarisation, it reflects 47% across c and 50% along c, a contrast of 3 points.", "Between 0.5 and 5 eV, a small sphere of it in water absorbs with its most prominent peak at 4.64 eV, where its cross-section for each volume is 64 μm² per μm³ and ε is 0.11 + 5.1i for the polarisation that absorbs most. The sphere's plasmon needs ε₁ near −3.5 and a small ε₂.", "From 5.60 eV to 6.81 eV, ε₁ is negative for one polarisation and positive for another, and that is the widest of several such stretches. But to count as hyperbolic it has to be larger in size than ε₂ in both, and no such range is 0.05 eV wide. Within that stretch it comes nearest at 6.00 eV, where ε is 1.6 + 6.6i across c and −1.5 + 6.2i along c."]}, "run_times": {"this_property": ["r²SCAN single point with independent-particle optics (5 atoms, 686 k-points, 86 bands, k·p interpolation between the k-points): 69 s on 4 vCPUs (Intel Xeon)."]}}